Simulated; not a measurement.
{"formula": "TlFeIrO6", "space_group": "P312", "property": "electric field gradients and quadrupole couplings", "method": {"name": "r²SCAN+U (U = 2.5 eV on Fe)", "program": "dft", "known_error": "These runs use the DFT code's usual PAW data, as the ground state did."}, "notes": ["The gradients are for atoms at rest. Vzz is the tensor's principal value of largest size. A coupling is the size of eQVzz/h, for the isotope's tabulated quadrupole moment Q (Stone, IAEA, INDC(NDS)-0833, 2021).", "Spin–orbit coupling is left out, which can move the gradients at and beside Tl and Ir. In our tests it moved some heavy elements' by next to nothing, and Bi's in Bi₂Se₃ by over half.", "We haven't compared a gradient at Tl with measurement, so the known error doesn't cover it.", "The gradient at Ir depends on how its open d shell is filled, which spin–orbit coupling, left out here, can change. In our tests on four salts of Fe with nearly degenerate d orbitals, the splittings were mostly 1.6 to 3 times too large.", "The remaining notes are on the crystal's structure and ground state.", "The ground state's band edges weren't searched for again with spin–orbit coupling, so its gap with that may be too wide. The ground state's two gaps alone don't show whether spin–orbit coupling has inverted the bands.", "The magnetic orders were compared without spin–orbit coupling, which is strong on Ir, and can change which is lowest.", "r²SCAN+U can choose the wrong magnetic order, or give one to a crystal that really has none."], "caution": "The crystal's structure or ground state is in some doubt; see the notes after the results.", "values": {"sites": {"Tl": {"Vzz_1e21_V_per_m2": 3.72, "asymmetry": 0.51}, "Fe": {"Vzz_1e21_V_per_m2": 2.06, "asymmetry": 0.23}, "Ir": {"Vzz_1e21_V_per_m2": 3.01, "asymmetry": 0.75, "Vzz_axis": "at 44° to its shortest bond (to O)", "isotope": "191Ir", "quadrupole_coupling_size_MHz": 59.4, "highest_NQR_line_MHz": 32.3}, "O": {"Vzz_1e21_V_per_m2": 7.52, "asymmetry": 0.77, "isotope": "17O", "quadrupole_coupling_size_MHz": 4.65, "highest_NQR_line_MHz": 1.28}}}, "structure": {"cell": {"a": 5.178, "c": 4.669}, "sites": [["Tl", "1a", 0, 0, 0], ["Fe", "1d", "1/3", "2/3", 0.5], ["Ir", "1f", "2/3", "1/3", 0.5], ["O", "6l", 0.3701, 0.0095, 0.7258]], "relaxed_in": "r²SCAN+U (U = 2.5 eV on Fe)", "starting_structure": "a calculated one from the Alexandria database"}, "ground_state": {"method": "r²SCAN+U", "program": "dft", "energy_above_hull_meV_per_atom": 64, "magnetic_order": "antiferromagnetic"}, "notes_on_the_results": {"notes": ["By Löwdin's projections in the DFT code, Ir's d orbitals hold 6.57 electrons, and dxy + dx²−y² − (dxz + dyz)/2 − dz² is −0.03, with z along the axis of Vzz. These counts move charge from anions to cations, so they compare only between sites with like neighbours, and to about 0.03 electron. A positive imbalance makes Vzz more positive, but uneven p orbitals, which aren't counted, often outweigh it.", "The gradient at Ir is less sure than the known error says.", "The gradients are those of the magnetic state, whose order, uneven filling of the orbitals or slight distortion can give a site a gradient or an asymmetry that the structure's symmetry forbids. Where it makes a site's atoms differ, the largest is given. Vzz runs from −2.09 to +3.72 at Tl and from +6.82 to +7.52 at O. An NQR line leaves out the hyperfine field of that order, which would split it.", "The remaining notes are on the crystal's structure and ground state.", "In its magnetic order, a distortion shifts atoms by up to 0.02 Å, which is averaged out in the structure that is given.", "The electrons with a U may settle in several states, and this is the lowest that a search found in this cell.", "The crystal has moments on Ir, which has no U, and in our tests on such compounds so narrow a gap in r²SCAN+U was typically a seventh of HSE06's."]}, "run_times": {"this_property": ["r²SCAN+U single point with electric field gradients (36 atoms, 384 k-points, spin-polarised): 9.8 min on 16 vCPUs (Intel Xeon).", "r²SCAN+U single point (36 atoms, 384 k-points, spin-polarised): 15 min on 16 vCPUs (Intel Xeon).", "Together these used 6.6 vCPU-hours."]}}